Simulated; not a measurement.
{"formula": "SrCaAl4", "space_group": "F-43m", "property": "Bader charges", "method": {"name": "r²SCAN, with Bader's analysis of the density", "program": "our DFT code", "known_error": "In our tests on over 100 crystals, our DFT code's and VASP's mean charges of an element differed by 0.01 e in the median, and by about 0.3 e at most, in perchlorates, where our DFT code's match a calculation with all the electrons."}, "notes": ["A Bader charge is not an oxidation state: in a salt it's usually smaller, and in an alloy it also counts how the atoms share the space.", "Our own script averages the atoms' charges, and gives any maximum of the density on a bond between two like atoms of a non-metal or metalloid to those atoms.", "Electrons between the atoms, as in an electride, count as an atom's unless the density has a maximum there."], "values": {"mean_charges_e": {"Sr": 1.19, "Ca": 1.28, "Al": -0.62}, "mean_basin_volumes_Å3": {"Sr": 19.2, "Ca": 15.0, "Al": 25.0}}, "structure": {"cell": {"a": 8.127}, "sites": [["Sr", "4a", 0, 0, 0], ["Ca", "4c", 0.25, 0.25, 0.25], ["Al", "16e", 0.6248, 0.6248, 0.6248]], "relaxed_in": "r²SCAN", "starting_structure": "a calculated one from the Materials Project"}, "ground_state": {"method": "r²SCAN", "program": "our DFT code", "energy_above_hull_meV_per_atom": 18, "magnetic_order": "none"}, "run_times": {"this_property": ["Our DFT code, r²SCAN single point with Bader charges (6 atoms, 9×9×9 k-mesh): 6 s on 4 vCPUs (AMD EPYC)."]}}